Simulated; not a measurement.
{"series": "A free film of a compound in the phase α (corundum, R-3c) with (01-12) faces, 10 layers of cations thick, at its crystal's own lattice, bare", "what_changes": "the compound", "about": "These values are gathered from the members' own records, and the series may have further members that aren't given here. A pair of members is compared in the methods that have both. The methods disagree on it if two put it in opposite orders, each by more than any stated margin, and it's otherwise too close to tell if one is within that margin. Signs are counted likewise. A percentage is null where the mean size is within the margin. Agreement between methods doesn't show that they're right.", "quantities": [{"quantity": "the mean surface energy of its two faces, in J/m²", "methods_and_checks": ["Single points, in VASP unless another code is named, on r²SCAN+rVV10 structures that the learned potential PET-MAD searched, at 0 K with static nuclei. One-shot HSE06 is HSE06's energy and levels on r²SCAN+rVV10's orbitals, without self-consistency. r²SCAN+rVV10's bare surface energies, as means over Wulff shapes, against 17 measured on oxides, nearly all by calorimetry on powders: 28% off on average (our mark is 25%), and 7 are too large in size; the changes between them are 79% off (mark 50%), and 37 of 49 go the right way. This missed our marks. The measurements disagree too: monoclinic ZrO2 has 3.45 J/m² by its heat of solution (Radha et al., 2009), and 1.93 by that of adsorbing water (Drazin and Castro, 2015). r²SCAN+rVV10's shifts of the outer atoms, against 18 from diffraction on TiO2, Al2O3, MgO and ZnO: 64% off on average (our mark is 40%), and 12 are too large in size; 16 of 18 have the right sign. This missed our marks. A search with twice the effort, from another seed, found a lower form, by over 0.02 J/m², in 0 of 40 bare films that keep their phase. The largest gain was 0.00 J/m², or 0% of their mean surface energy. The records give the forms so found, but a film with no such start may have missed as much."], "members": [{"member": "Al2O3", "r²SCAN+rVV10": 2.188, "r²SCAN": 1.954, "PBEsol": 1.836, "LDA": 2.032, "one-shot HSE06": 1.801}, {"member": "Ga2O3", "r²SCAN+rVV10": 1.783, "r²SCAN": 1.537, "PBEsol": 1.394, "LDA": 1.598, "one-shot HSE06": 1.393}], "agreement": {"margin": 0.02, "all methods": {"on_each_member's_sign": {"agree": 2, "disagree": 0}, "on_each_pair's_order": {"agree": 1, "disagree": 0}}, "r²SCAN against r²SCAN+rVV10": {"on_each_member's_sign": {"agree": 2, "disagree": 0}, "on_each_pair's_order": {"agree": 1, "disagree": 0}, "mean_difference": -0.24, "mean_absolute_difference_as_percent_of_the_mean_size": 12.1, "mean_absolute_difference_in_changes_between_members_as_percent_of_their_mean_size": 3.0}, "PBEsol against r²SCAN+rVV10": {"on_each_member's_sign": {"agree": 2, "disagree": 0}, "on_each_pair's_order": {"agree": 1, "disagree": 0}, "mean_difference": -0.371, "mean_absolute_difference_as_percent_of_the_mean_size": 18.7, "mean_absolute_difference_in_changes_between_members_as_percent_of_their_mean_size": 9.1}, "LDA against r²SCAN+rVV10": {"on_each_member's_sign": {"agree": 2, "disagree": 0}, "on_each_pair's_order": {"agree": 1, "disagree": 0}, "mean_difference": -0.17, "mean_absolute_difference_as_percent_of_the_mean_size": 8.6, "mean_absolute_difference_in_changes_between_members_as_percent_of_their_mean_size": 7.2}, "one-shot HSE06 against r²SCAN+rVV10": {"on_each_member's_sign": {"agree": 2, "disagree": 0}, "on_each_pair's_order": {"agree": 1, "disagree": 0}, "mean_difference": -0.389, "mean_absolute_difference_as_percent_of_the_mean_size": 19.6, "mean_absolute_difference_in_changes_between_members_as_percent_of_their_mean_size": 0.7}}}, {"quantity": "the film's energy over the compound's usual crystal, in meV per cation", "methods_and_checks": ["Single points, in VASP unless another code is named, on r²SCAN+rVV10 structures that the learned potential PET-MAD searched, at 0 K with static nuclei. One-shot HSE06 is HSE06's energy and levels on r²SCAN+rVV10's orbitals, without self-consistency. r²SCAN+rVV10's bare surface energies, as means over Wulff shapes, against 17 measured on oxides, nearly all by calorimetry on powders: 28% off on average (our mark is 25%), and 7 are too large in size; the changes between them are 79% off (mark 50%), and 37 of 49 go the right way. This missed our marks. The measurements disagree too: monoclinic ZrO2 has 3.45 J/m² by its heat of solution (Radha et al., 2009), and 1.93 by that of adsorbing water (Drazin and Castro, 2015). r²SCAN+rVV10's shifts of the outer atoms, against 18 from diffraction on TiO2, Al2O3, MgO and ZnO: 64% off on average (our mark is 40%), and 12 are too large in size; 16 of 18 have the right sign. This missed our marks. A search with twice the effort, from another seed, found a lower form, by over 0.02 J/m², in 0 of 40 bare films that keep their phase. The largest gain was 0.00 J/m², or 0% of their mean surface energy. The records give the forms so found, but a film with no such start may have missed as much."], "members": [{"member": "Al2O3", "r²SCAN+rVV10": 332.0, "r²SCAN": 296.4, "PBEsol": 278.6, "LDA": 308.3, "one-shot HSE06": 273.2}, {"member": "Ga2O3", "r²SCAN+rVV10": 294.5, "r²SCAN": 283.5, "PBEsol": 255.9, "LDA": 258.9, "one-shot HSE06": 303.6}], "agreement": {"margin": 3.0, "all methods": {"on_each_member's_sign": {"agree": 2, "disagree": 0}, "on_each_pair's_order": {"agree": 0, "disagree": 1}}, "r²SCAN against r²SCAN+rVV10": {"on_each_member's_sign": {"agree": 2, "disagree": 0}, "on_each_pair's_order": {"agree": 1, "disagree": 0}, "mean_difference": -23.3, "mean_absolute_difference_as_percent_of_the_mean_size": 7.4, "mean_absolute_difference_in_changes_between_members_as_percent_of_their_mean_size": 65.6}, "PBEsol against r²SCAN+rVV10": {"on_each_member's_sign": {"agree": 2, "disagree": 0}, "on_each_pair's_order": {"agree": 1, "disagree": 0}, "mean_difference": -46.0, "mean_absolute_difference_as_percent_of_the_mean_size": 14.7, "mean_absolute_difference_in_changes_between_members_as_percent_of_their_mean_size": 39.5}, "LDA against r²SCAN+rVV10": {"on_each_member's_sign": {"agree": 2, "disagree": 0}, "on_each_pair's_order": {"agree": 1, "disagree": 0}, "mean_difference": -29.7, "mean_absolute_difference_as_percent_of_the_mean_size": 9.5, "mean_absolute_difference_in_changes_between_members_as_percent_of_their_mean_size": 31.7}, "one-shot HSE06 against r²SCAN+rVV10": {"on_each_member's_sign": {"agree": 2, "disagree": 0}, "on_each_pair's_order": {"agree": 0, "disagree": 1}, "mean_difference": -24.8, "mean_absolute_difference_as_percent_of_the_mean_size": 10.8, "mean_absolute_difference_in_changes_between_members_as_percent_of_their_mean_size": 181.1}}}, {"quantity": "the film's gap, in eV", "methods_and_checks": ["Single points, in VASP unless another code is named, on r²SCAN+rVV10 structures that the learned potential PET-MAD searched, at 0 K with static nuclei. One-shot HSE06 is HSE06's energy and levels on r²SCAN+rVV10's orbitals, without self-consistency. The crystals' ionisation energies in HSE06, one-shot or self-consistent, against 9 from photoemission on oxides and GaN: 7% off on average (our mark is 10%), and 3 are too large in size; the changes between them are 71% off (mark 50%), and 24 of 27 go the right way. This missed our marks. A search with twice the effort, from another seed, found a lower form, by over 0.02 J/m², in 0 of 40 bare films that keep their phase. The largest gain was 0.00 J/m², or 0% of their mean surface energy. The records give the forms so found, but a film with no such start may have missed as much. One-shot gaps are wider than self-consistent ones by 10% in TiO2, 32% in CeO2, and within 5% of them in our other compounds that had both."], "members": [{"member": "Al2O3", "r²SCAN+rVV10": 4.85, "one-shot HSE06": 5.86}, {"member": "Ga2O3", "r²SCAN+rVV10": 2.96, "one-shot HSE06": 4.07}], "agreement": {"margin": 0.05, "one-shot HSE06 against r²SCAN+rVV10": {"on_each_member's_sign": {"agree": 2, "disagree": 0}, "on_each_pair's_order": {"agree": 1, "disagree": 0}, "mean_difference": 1.06, "mean_absolute_difference_as_percent_of_the_mean_size": 27.1, "mean_absolute_difference_in_changes_between_members_as_percent_of_their_mean_size": 5.3}}}, {"quantity": "the crystal's ionisation energy through the film's faces, as their mean, in eV", "methods_and_checks": ["Single points, in VASP unless another code is named, on r²SCAN+rVV10 structures that the learned potential PET-MAD searched, at 0 K with static nuclei. One-shot HSE06 is HSE06's energy and levels on r²SCAN+rVV10's orbitals, without self-consistency. The crystals' ionisation energies in HSE06, one-shot or self-consistent, against 9 from photoemission on oxides and GaN: 7% off on average (our mark is 10%), and 3 are too large in size; the changes between them are 71% off (mark 50%), and 24 of 27 go the right way. This missed our marks. A search with twice the effort, from another seed, found a lower form, by over 0.02 J/m², in 0 of 40 bare films that keep their phase. The largest gain was 0.00 J/m², or 0% of their mean surface energy. The records give the forms so found, but a film with no such start may have missed as much. One-shot gaps are wider than self-consistent ones by 10% in TiO2, 32% in CeO2, and within 5% of them in our other compounds that had both."], "members": [{"member": "Al2O3", "r²SCAN+rVV10": 7.33, "one-shot HSE06": 8.14}, {"member": "Ga2O3", "r²SCAN+rVV10": 7.33, "one-shot HSE06": 8.11}], "agreement": {"margin": 0.05, "one-shot HSE06 against r²SCAN+rVV10": {"on_each_member's_sign": {"agree": 2, "disagree": 0}, "on_each_pair's_order": {"agree": 0, "disagree": 0, "too_close_to_tell": 1}, "mean_difference": 0.795, "mean_absolute_difference_as_percent_of_the_mean_size": 10.8, "mean_absolute_difference_in_changes_between_members_as_percent_of_their_mean_size": null}}}, {"quantity": "the mean surface stress, in N/m", "methods_and_checks": ["Single points, in VASP unless another code is named, on r²SCAN+rVV10 structures that the learned potential PET-MAD searched, at 0 K with static nuclei. One-shot HSE06 is HSE06's energy and levels on r²SCAN+rVV10's orbitals, without self-consistency. It hasn't been checked against measurements. A search with twice the effort, from another seed, found a lower form, by over 0.02 J/m², in 0 of 40 bare films that keep their phase. The largest gain was 0.00 J/m², or 0% of their mean surface energy. The records give the forms so found, but a film with no such start may have missed as much."], "members": [{"member": "Al2O3", "r²SCAN+rVV10": 0.71}, {"member": "Ga2O3", "r²SCAN+rVV10": 0.47}]}]}